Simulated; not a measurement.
{"material": "amorphous SiO₂/largely crystalline HfO₂ with an oxide layer of 75% La and 25% Al", "family": "dipole layers between amorphous silica and largely crystalline hafnia", "design": {"dopant": "La", "codopant": "Al", "share": 25}, "added_cations_1e14_per_cm2": {"Al": 1.81, "La": 5.44}, "method": "Learned potentials made this structure. NEP89 quenched the two films, and PET-MAD relaxed them, and then, with every mass set to 25 u, melted the middle of the stack at 5000 K, held it at 3200 K for 4.5 ps, cooled it to 1400 K in 9 ps and then to 100 K, and relaxed it. r²SCAN at 500 eV (PAW, Γ point, dipole correction) then relaxed it for up to 12 steps, towards 0.12 eV/Å. Atoms tagged 0 stayed where the potentials put them, and those tagged 2 moved as one body. The undoped stacks' and crystalline oxides' values were calculated beforehand in the DFT code, with the same PAW files. A threshold shift is the vacuum step of a blank, which is the same stack with a layer of HfO₂, less this stack's.", "check_against_measurements": "This method missed its check: for six elements, differences between mean shifts were 0.32 V off, where 0.25 was allowed and predicting no change gives 0.44. That supports a large change's direction, and not its size. The other quantities are unchecked. Measured with Al alone, in other stacks: +40 mV for each 10¹⁴/cm² (Suarez-Segovia et al., IEEE Electron Device Letters), and +0.12 V for 0.56 nm of its oxide (Zheng et al., IEEE Transactions on Electron Devices, 2022).", "limits": "There is no silicon channel, gate metal or fixed charge, and the layer was put at the interface by hand. The potentials have no explicit long-range electrostatics. PET-MAD's energies favour large dipoles more than r²SCAN's do, so it probably exaggerates differences between layers. The slab's free faces can set its gap. The melt's height is fixed by an assumed volume for each oxide, which the added thickness mostly repeats.", "note": "This is one small glass. Its step scatters from glass to glass by 0.6 to 1.2 V, depending on the layer, so only the mean of many is a prediction. A state's shares are as the DFT code divides it among the atoms, and another division would give other shares.", "zero_of_the_shifts": "The blank only adds HfO₂ to HfO₂, which should shift nothing, yet its vacuum step lies 0.26 ± 0.05 V from that of the stack with no layer, for an unknown cause. So the zero of these shifts is unsure by about that much, and those from the blank were mostly more negative than the measured ones.", "threshold_shift_of_all_cells_V": {"mean": -0.486, "standard_error": 0.073, "cells": 128, "mean_from_the_stack_with_no_layer": -0.221}, "r2SCAN": {"vacuum_step_hafnia_less_silica_eV": -0.88, "slab_gap_eV": 4.275, "highest_filled_state_shares": {"O": 0.92, "Si": 0.01, "Hf": 0.01, "La": 0.06, "Al": 0.01}, "lowest_empty_state_shares": {"O": 0.41, "Si": 0.01, "Hf": 0.53, "La": 0.04, "Al": 0.0}, "threshold_shift_V": -0.739, "largest_force_left_eV_per_angstrom": 0.085, "dopants": {"Al": {"effective_coordination_number": 4.36, "oxygen_bond_angstrom": 1.804, "share_of_its_oxygens_on_Si": 0.33, "share_of_its_oxygens_on_Hf": 0.56}, "La": {"effective_coordination_number": 5.4, "oxygen_bond_angstrom": 2.421, "share_of_its_oxygens_on_Si": 0.65, "share_of_its_oxygens_on_Hf": 0.38}}, "Si_O_Si_bridges": 38, "oxygens_on_one_Si": 20, "O_O_bonds": 0}, "structure_from_the_learned_potentials": {"cell_angstrom": [10.5, 10.5, 29.0], "elements": "O O O O O O Si Si O Si Si O Si Si O O O Si O O O O O Si O Si O O O O O O Si O O Si Si Si O Si O O O O Si O O O Si O O Si Si Si O Si O O O Si O Si O O O Si O O O Si O O O Hf O Hf O O Hf O O O O O Hf Hf O O O O O O Hf O Hf O O O O Hf O O O O O O Hf Hf Hf Hf O O Hf O O O Hf Hf O O O Hf O O O Hf Hf Hf O Hf O O O Hf Hf O O Hf O O O O O Hf La O La La O O O O Al La Al O La O O O O La O O", "tags": "01001011010111000000111110000110010111011001010100001110001000111111111121122112221212221211211211112221111212112222212221212222212112111211211111111111111111111111", "positions_angstrom": [[6.141, 8.973, 7.303], [8.602, 3.593, 13.959], [9.391, 1.949, 9.063], [10.166, 5.298, 6.257], [0.973, 7.894, 9.955], [6.963, 2.756, 8.415], [8.346, 3.186, 9.165], [1.61, 7.997, 11.467], [1.742, 6.793, 5.485], [4.509, 8.728, 10.517], [8.683, 5.002, 6.863], [1.887, 2.087, 12.866], [2.074, 6.385, 16.838], [3.943, 1.164, 16.367], [5.403, 3.307, 6.458], [3.148, 7.397, 7.662], [1.824, 9.548, 7.986], [3.17, 6.574, 6.257], [3.683, 3.306, 8.435], [4.172, 9.455, 9.052], [5.584, 9.368, 11.494], [6.838, 4.52, 15.655], [9.341, 4.879, 16.183], [3.47, 3.566, 10.065], [4.895, 7.179, 10.167], [0.199, 6.823, 6.007], [8.494, 9.266, 6.579], [4.538, 7.1, 5.528], [6.724, 8.22, 5.008], [3.569, 2.124, 10.785], [3.714, 0.334, 13.02], [7.877, 6.436, 6.642], [0.592, 8.653, 8.573], [2.021, 4.292, 10.456], [10.077, 9.801, 9.056], [9.028, 0.405, 9.515], [8.32, 3.817, 15.555], [8.442, 0.638, 12.624], [7.638, 0.006, 8.817], [8.383, 5.282, 10.966], [8.783, 0.405, 11.072], [3.407, 5.007, 6.508], [8.854, 4.558, 8.436], [0.298, 4.123, 12.585], [5.357, 8.448, 5.946], [9.966, 5.525, 10.591], [4.016, 9.436, 6.288], [8.593, 2.959, 19.615], [8.147, 7.855, 5.797], [7.968, 3.675, 6.177], [6.979, 1.038, 6.47], [7.304, 10.127, 7.29], [3.391, 1.781, 12.394], [5.55, 5.788, 9.854], [8.069, 5.766, 12.449], [4.506, 4.257, 7.424], [0.11, 7.644, 7.409], [5.345, 5.358, 8.338], [8.325, 7.13, 15.148], [3.329, 9.028, 7.736], [9.567, 7.525, 5.029], [6.842, 2.643, 6.805], [8.128, 3.642, 10.728], [9.79, 1.468, 13.123], [3.111, 8.522, 11.339], [10.122, 3.0, 13.598], [4.737, 4.547, 10.649], [1.486, 6.399, 11.986], [7.144, 5.903, 10.1], [0.849, 5.042, 11.333], [1.907, 5.31, 18.123], [0.405, 2.908, 14.977], [10.386, 3.569, 23.991], [5.13, 5.634, 16.178], [8.574, 9.962, 18.366], [10.384, 10.259, 22.465], [5.134, 9.141, 22.178], [5.192, 9.565, 18.441], [5.164, 6.516, 19.912], [5.134, 6.419, 21.979], [5.135, 3.889, 22.169], [6.882, 3.57, 23.988], [3.383, 0.149, 20.322], [8.634, 9.144, 22.172], [5.174, 0.895, 19.689], [6.884, 5.008, 22.459], [10.386, 6.375, 23.93], [10.382, 1.126, 23.942], [6.842, 5.15, 20.43], [1.633, 9.139, 22.174], [8.915, 7.583, 17.772], [3.411, 5.169, 20.298], [1.633, 7.667, 23.562], [3.694, 10.025, 16.162], [3.552, 3.775, 18.649], [8.635, 3.894, 22.176], [5.108, 2.949, 19.723], [10.386, 1.372, 18.427], [1.756, 9.988, 18.357], [6.998, 8.817, 17.749], [5.142, 1.168, 21.981], [8.634, 6.422, 21.976], [3.381, 8.815, 23.992], [6.896, 0.095, 20.391], [10.416, 5.26, 20.178], [3.454, 7.624, 19.526], [8.728, 6.625, 19.768], [1.634, 2.42, 23.567], [8.684, 0.956, 19.749], [5.133, 7.668, 23.565], [3.893, 1.58, 17.967], [5.292, 5.162, 18.365], [10.386, 5.006, 22.459], [3.385, 6.373, 23.934], [1.638, 6.416, 21.976], [10.382, 8.817, 23.989], [3.384, 10.254, 22.464], [10.39, 9.198, 17.772], [6.883, 6.376, 23.933], [6.884, 8.818, 23.991], [8.635, 1.174, 21.981], [3.354, 8.904, 17.856], [1.636, 3.887, 22.172], [8.169, 5.252, 18.278], [3.385, 3.567, 23.989], [3.385, 5.005, 22.459], [8.633, 7.672, 23.561], [5.136, 2.422, 23.563], [3.387, 1.125, 23.934], [1.539, 6.575, 19.838], [1.63, 1.167, 21.984], [6.978, 10.048, 16.176], [6.458, 7.071, 16.859], [6.884, 10.26, 22.466], [1.541, 0.964, 19.758], [10.374, 0.015, 20.442], [8.232, 2.424, 16.352], [8.634, 2.421, 23.568], [0.108, 9.504, 15.901], [6.872, 7.623, 19.618], [6.888, 1.127, 23.941], [4.694, 5.388, 14.292], [6.743, 1.642, 18.324], [6.887, 3.751, 18.97], [9.418, 7.584, 13.506], [4.32, 2.91, 13.118], [1.384, 0.24, 14.311], [5.817, 10.061, 13.688], [10.442, 7.788, 19.81], [0.852, 8.868, 12.588], [3.611, 7.052, 16.747], [1.421, 7.644, 17.671], [6.919, 1.25, 16.596], [6.232, 4.036, 13.112], [8.236, 6.306, 16.678], [3.758, 4.186, 16.644], [2.562, 3.942, 14.515], [8.284, 9.687, 13.309], [1.512, 5.895, 15.468], [5.396, 1.585, 15.738], [7.07, 1.446, 12.952], [10.367, 3.61, 18.071], [1.881, 2.883, 19.316], [2.712, 1.806, 15.58]]}, "structure_after_r2SCAN": {"cell_angstrom": [10.5, 10.5, 29.0], "elements": "O O O O O O Si Si O Si Si O Si Si O O O Si O O O O O Si O Si O O O O O O Si O O Si Si Si O Si O O O O Si O O O Si O O Si Si Si O Si O O O Si O Si O O O Si O O O Si O O O Hf O Hf O O Hf O O O O O Hf Hf O O O O O O Hf O Hf O O O O Hf O O O O O O Hf Hf Hf Hf O O Hf O O O Hf Hf O O O Hf O O O Hf Hf Hf O Hf O O O Hf Hf O O Hf O O O O O Hf La O La La O O O O Al La Al O La O O O O La O O", "tags": "01001011010111000000111110000110010111011001010100001110001000111111111121122112221212221211211211112221111212112222212221212222212112111211211111111111111111111111", "positions_angstrom": [[6.141, 8.973, 7.303], [8.874, 3.529, 14.001], [9.391, 1.949, 9.063], [10.166, 5.298, 6.257], [0.976, 7.889, 9.947], [6.963, 2.756, 8.415], [8.346, 3.181, 9.158], [1.627, 7.995, 11.454], [1.742, 6.793, 5.485], [4.522, 8.729, 10.51], [8.683, 5.002, 6.863], [1.945, 2.146, 12.899], [2.464, 6.304, 16.955], [4.222, 1.053, 16.441], [5.403, 3.307, 6.458], [3.148, 7.397, 7.662], [1.824, 9.548, 7.986], [3.17, 6.574, 6.257], [3.683, 3.306, 8.435], [4.172, 9.455, 9.052], [5.599, 9.378, 11.485], [7.146, 4.283, 15.791], [9.664, 4.632, 16.315], [3.464, 3.578, 10.051], [4.921, 7.188, 10.16], [0.199, 6.823, 6.007], [8.494, 9.266, 6.579], [4.538, 7.1, 5.528], [6.724, 8.22, 5.008], [3.536, 2.132, 10.768], [3.694, 0.316, 12.975], [7.877, 6.436, 6.642], [0.592, 8.653, 8.573], [2.013, 4.32, 10.386], [10.077, 9.801, 9.056], [9.031, 0.405, 9.513], [8.644, 3.611, 15.618], [8.534, 0.633, 12.635], [7.638, 0.006, 8.817], [8.368, 5.25, 10.963], [8.801, 0.385, 11.072], [3.407, 5.007, 6.508], [8.854, 4.558, 8.436], [0.388, 4.105, 12.545], [5.357, 8.448, 5.946], [9.952, 5.537, 10.629], [4.016, 9.436, 6.288], [8.914, 2.833, 19.7], [8.147, 7.855, 5.797], [7.968, 3.675, 6.177], [6.979, 1.038, 6.47], [7.304, 10.127, 7.29], [3.42, 1.791, 12.373], [5.544, 5.776, 9.861], [8.026, 5.681, 12.457], [4.506, 4.257, 7.424], [0.11, 7.644, 7.409], [5.345, 5.358, 8.338], [8.993, 6.928, 15.211], [3.329, 9.028, 7.736], [9.567, 7.525, 5.029], [6.842, 2.643, 6.805], [8.13, 3.616, 10.724], [9.925, 1.394, 13.101], [3.123, 8.518, 11.323], [10.382, 2.916, 13.562], [4.713, 4.552, 10.637], [1.509, 6.403, 11.959], [7.147, 5.886, 10.091], [0.874, 5.048, 11.313], [2.294, 5.236, 18.242], [0.644, 2.777, 14.958], [10.769, 3.467, 24.085], [5.52, 5.497, 16.281], [8.91, 9.855, 18.449], [10.767, 10.157, 22.56], [5.518, 9.039, 22.272], [5.572, 9.429, 18.516], [5.533, 6.419, 20.015], [5.517, 6.317, 22.073], [5.518, 3.787, 22.263], [7.266, 3.468, 24.083], [3.771, 0.047, 20.419], [9.017, 9.042, 22.267], [5.553, 0.781, 19.751], [7.267, 4.906, 22.553], [10.77, 6.273, 24.025], [10.765, 1.024, 24.037], [7.211, 5.031, 20.522], [2.017, 9.037, 22.268], [9.324, 7.477, 17.871], [3.796, 5.06, 20.405], [2.017, 7.565, 23.657], [4.007, 9.915, 16.23], [3.918, 3.676, 18.755], [9.018, 3.792, 22.271], [5.473, 2.841, 19.806], [10.754, 1.268, 18.55], [2.139, 9.889, 18.478], [7.38, 8.676, 17.792], [5.525, 1.066, 22.076], [9.018, 6.32, 22.07], [3.764, 8.713, 24.087], [7.266, 0.006, 20.477], [10.793, 5.151, 20.276], [3.819, 7.521, 19.634], [9.106, 6.523, 19.864], [2.018, 2.318, 23.662], [9.059, 0.837, 19.839], [5.517, 7.566, 23.66], [4.225, 1.453, 18.041], [5.665, 5.083, 18.46], [10.77, 4.904, 22.554], [3.768, 6.271, 24.029], [2.022, 6.314, 22.071], [10.766, 8.714, 24.084], [3.767, 10.151, 22.559], [10.762, 9.138, 17.901], [7.267, 6.274, 24.028], [7.268, 8.715, 24.086], [9.019, 1.072, 22.076], [3.725, 8.808, 17.94], [2.019, 3.785, 22.267], [8.565, 5.154, 18.388], [3.769, 3.465, 24.084], [3.768, 4.903, 22.554], [9.017, 7.57, 23.655], [5.519, 2.32, 23.658], [3.77, 1.023, 24.028], [1.929, 6.494, 19.953], [2.014, 1.065, 22.079], [7.252, 9.893, 16.245], [6.941, 6.909, 16.843], [7.268, 10.158, 22.561], [1.929, 0.858, 19.861], [10.752, -0.111, 20.527], [8.572, 2.155, 16.283], [9.018, 2.319, 23.662], [0.441, 9.552, 16.065], [7.236, 7.498, 19.682], [7.272, 1.025, 24.036], [5.015, 5.288, 14.415], [7.06, 1.55, 18.343], [7.234, 3.66, 19.042], [9.392, 7.576, 13.337], [4.445, 2.836, 13.089], [1.501, 0.241, 14.397], [5.814, 10.124, 13.667], [10.825, 7.675, 19.927], [0.852, 8.846, 12.58], [4.012, 6.946, 16.863], [1.796, 7.577, 17.741], [7.205, 1.1, 16.627], [6.463, 3.88, 13.218], [8.715, 6.178, 16.753], [4.121, 4.063, 16.755], [2.837, 3.853, 14.653], [8.292, 9.698, 13.333], [1.897, 5.776, 15.603], [5.667, 1.453, 15.764], [7.184, 1.473, 12.958], [10.719, 3.534, 18.244], [2.263, 2.776, 19.417], [2.971, 1.697, 15.676]]}, "run_times": ["melt and quench of 2 cells with the learned potential PET-MAD, 64 runs (164 atoms): 2,437 to 4,564 s each on 4 vCPUs (AMD EPYC, Intel Xeon).", "r²SCAN relaxation, 128 runs (164 atoms): 139 to 1,220 s each on 16 vCPUs (AMD EPYC, Intel Xeon).", "HSE06 single point, 4 runs (164 atoms): 522 to 1,167 s each on 16 vCPUs (AMD EPYC, Intel Xeon)."]}